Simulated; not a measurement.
{"formula": "Zr4SnN3", "space_group": "P6_3/mmc", "property": "optical response and colour of a metal", "method": {"name": "r²SCAN", "program": "dft", "known_error": "In our tests on 21 metals, its reflectance near 633 nm missed the measured one by 4 percentage points in the median, but by 19 to 28 in copper, TiN and AuAl₂, and in an earlier test by 38 in VN."}, "notes": ["The spectrum is that of independent particles, without local fields or spin–orbit coupling. The free electrons' damping isn't calculated, but taken as 0.1 eV. The transitions between bands are smeared by 0.1 eV, and their lifetimes, which would smooth peaks and dips, are left out.", "A reflectance is a flat surface's at normal incidence, and the colour is that of its mirror reflection in daylight. They and ε are means over polarisations. The film is free-standing and has that mean ε, and the sunlight is AM1.5G. The sphere is far smaller than the wavelength, and a value for a range is a mean over photon energy.", "The lowest plasmon is taken as the first energy at which ε₁ rises through zero with an ε₂ under 2, or under 5 if that zero is sharp. The strongest peak of energy loss can lie far higher. Over 8 eV ε₁ often grazes zero, so the plasmon can be many eV wide, and another zero could have counted. Its energy hasn't been tested against measurement."], "structure": {"cell": {"a": 3.269, "c": 25.316}, "sites": [["Zr", "4e", 0, 0, 0.1541], ["Zr", "4f", "1/3", "2/3", 0.0536], ["Sn", "2c", "1/3", "2/3", 0.25], ["N", "2a", 0, 0, 0], ["N", "4f", "1/3", "2/3", 0.6029]], "relaxed_in": "r²SCAN", "starting_structure": "a calculated one from the Open Quantum Materials Database"}, "values": {"unscreened_plasma_energy_of_free_electrons_eV": 4.24, "least_unscreened_plasma_energy_over_polarisations_eV": 3.43, "polarisation_of_plasmon_and_onset": "across c", "lowest_plasmon_eV": 14.88, "interband_onset_eV": null, "reflectance_percent": {"450 nm": 56, "550 nm": 70, "633 nm": 64, "650 nm": 64}, "permittivity_at_633_nm": {"ε1": -6.9, "ε2": 26}, "interband_ε2": {"0.5 eV": 52, "0.75 eV": 41, "1 eV": 45, "1.25 eV": 38, "1.5 eV": 31, "2 eV": 26, "3 eV": 9.0, "5 eV": 5.6}, "plasmonic_quality_−ε1/ε2_at_633_nm": 0.26, "colour_CIELAB": {"L*": 86, "a*": -6, "b*": 9, "C*": 11}, "sunlight_absorbed_by_an_opaque_piece_percent": 36, "daylight_through_a_10_nm_film_percent": 21, "width_of_hyperbolic_range_eV": 0.0, "absorption_of_a_small_sphere_in_water_um2_per_um3": {"400 to 700 nm": 20, "700 to 1350 nm": 4.0}, "mean_interband_ε2_from_800_to_2500_nm": 40}, "ground_state": {"method": "r²SCAN", "program": "dft", "energy_above_hull_meV_per_atom": 37, "magnetic_order": "none"}, "notes_on_the_results": {"notes": ["The free electrons' plasma energy is 4.24 eV (4.6 across c and 3.4 along c). The plasmon is given for light polarised across c, where the crystal conducts best. That polarisation's ε₁ first rises through zero at 0.82 eV, but with an ε₂ of 50 that is too damped to count as a plasmon. The lowest zero that is sharp, or has little loss, is the plasmon at 14.88 eV.", "Up to 8 eV, the mean ε₂ of the transitions between bands has local peaks of 8.3 at 5.4 eV and 8.0 at 7.1 eV. For light polarised across c, the ε₂ of the transitions between bands is already over 1 at 0.3 eV, the lowest energy that is looked at, so no onset is given. A clear window, in which it stays under 1 just above the plasmon, is looked for only where the plasmon lies under 5 eV.", "Between 0.5 and 5 eV, a small sphere of it in water absorbs with its most prominent peak at 4.04 eV, where its cross-section for each volume is 55 μm² per μm³ and ε is −1.2 + 5.8i for the polarisation that absorbs most. The sphere's plasmon needs ε₁ near −3.5 and a small ε₂.", "From 1.04 eV to 1.88 eV, ε₁ is negative for one polarisation and positive for another, and that is the widest of several such stretches. But to count as hyperbolic it has to be larger in size than ε₂ in both, and no such range is 0.05 eV wide. Within that stretch it comes nearest at 1.32 eV, where ε is −16 + 41i across c and 10 + 27i along c."]}, "run_times": {"this_property": ["r²SCAN single point with independent-particle optics (16 atoms, 338 k-points, 192 bands, k·p interpolation between the k-points): 2.2 min on 4 vCPUs (AMD EPYC)."]}}